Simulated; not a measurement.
{"formula": "BaYCuSe3", "space_group": "Cmcm", "property": "point defect", "of": {"defect": "Cu on Y's site"}, "method": {"name": "DD-RSH-CAM supercell at one k-point, with the atoms held where r²SCAN+rVV10 left them after a search in PBEsol, and corrected for its size", "program": "VASP 6.6.1, with our DFT code for the band gap and the permittivities, and pydefect 0.10.1 for the correction"}, "notes": ["Charges from +2 to −4 were calculated, in a supercell of 60 atoms whose images lie 10.6 Å apart. There, at one mean-value k-point, away from Γ, VASP relaxed 27 defect structures with PBEsol, and then, with r²SCAN+rVV10, the best at each charge that the defect held. A relaxation stops, often at its first step in the second functional, once it is predicted to gain under 4 meV more in the first or 8 meV in the second, and that gain is counted. One that runs out of steps may have up to 50 meV left. The size correction (after Kumagai and Oba) uses a static permittivity of 12.4 to 15.9 by axis.", "VASP then ran DD-RSH-CAM on six of the defect's structures and on the perfect cell, with the atoms held. Those are the states that were stable in r²SCAN or might become so, with any other spin that lay lowest in PBEsol but that neither of the two could hold, and the hybrid hasn't tested any other charge. The valence-band top is the perfect cell's highest level, moved by r²SCAN's step from its k-point to the true top, and the gap of 2.2 eV is DD-RSH-CAM's by our DFT code. DD-RSH-CAM's share of exact exchange falls from 100% at short range to 15% at long range, which is the inverse of the crystal's electronic permittivity, and is half way between at 0.4 Å. In our tests DD-RSH-CAM gives Cu₂O its measured gap, but makes those of CuCl, CuBr and CuI 0.5 to 0.8 eV too wide.", "The remaining notes are on the crystal's structure and ground state.", "r²SCAN+rVV10 puts Cu's and Ag's filled d levels too high, so such a compound's gap is typically 0.6 to 1.1 eV too narrow, and can close."], "caution": "Some of these results are doubtful; see the notes after them.", "values": {"stable_charges": null, "transition_levels": null}, "structure": {"cell": {"a": 4.148, "b": 13.908, "c": 10.591}, "sites": [["Ba", "4c", 0, 0.2538, 0.25], ["Y", "4a", 0, 0, 0], ["Cu", "4c", 0, 0.533, 0.25], ["Se", "4c", 0, 0.9321, 0.25], ["Se", "8f", 0, 0.3648, 0.5616]], "relaxed_in": "r²SCAN+rVV10", "starting_structure": "a calculated one from the Materials Project"}, "ground_state": {"method": "r²SCAN+rVV10", "program": "our DFT code", "energy_above_hull_meV_per_atom": 0, "magnetic_order": "none"}, "notes_on_the_results": {"notes": ["Its levels in DD-RSH-CAM aren't settled, since at a charge of +1 a carrier has a wide orbital, which in so small a cell gains up to 0.2 eV too much by exchange with itself.", "Counting from the valence-band top, the study from r²SCAN+rVV10's energies, in HSE06's gap of 1.8 eV, has (0/−1) at 0.45 eV; (−1/−2) at 0.72 eV. That puts (0/−1) 1.33 eV and (−1/−2) 1.05 eV below HSE06's conduction-band bottom.", "These further numbers aren't settled. By DD-RSH-CAM's own states, at +2, +1, 0, −1 and −2, (+1/−1) lies 0.19 eV above the valence-band top, and (−1/−2) lies 0.66 eV below the conduction-band bottom. The energy of so spread a hole depends on the cell. At its one k-point, the perfect crystal's highest filled level lies 0.19 eV below the valence-band top, and the hole gains up to 0.23 eV by exchange with itself."], "on_the_method": {"known_error": "This sort of defect wasn't checked systematically, but donors' levels deeper than 0.1 eV were 0.4 eV from measured ones on average, and anion vacancies' 0.2 eV."}}, "run_times": {"this_property": ["Our DFT code, r²SCAN DFPT permittivity and Born charges with their ground state (12 atoms, 96 k-points, further k-points of its own for the field's response): 43 s on 16 vCPUs (AMD EPYC).", "Our DFT code, RPA@r²SCAN dielectric matrix at one q-point with its ground state (12 atoms, 3 k-points, 1,274 empty bands, 150 eV screening cutoff): 39 s on 16 vCPUs (AMD EPYC).", "Our DFT code, DD-RSH-CAM single point (12 atoms, 81 k-points): 3.8 min on 16 vCPUs (AMD EPYC).", "Our DFT code, DD-RSH-CAM's screened stand-in single point with band energies (12 atoms, 81 k-points, bands at 2 k-points): 3.6 min on 16 vCPUs (AMD EPYC).", "Our DFT code, r²SCAN single point, 2 runs (12 atoms): 16 s (144 k-points) and 19 s (48 k-points) on 4 vCPUs (AMD EPYC).", "Our DFT code, r²SCAN single point with band energies, 2 runs (12 atoms, 48 k-points): 17 s (bands at 8 k-points) and 29 s (bands at 52 k-points) on 4 vCPUs (AMD EPYC).", "Our DFT code, HSE06 single point with band energies (12 atoms, 81 k-points, bands at 2 k-points): 4.0 min on 16 vCPUs (AMD EPYC).", "Our DFT code, r²SCAN single point with band energies (12 atoms, 96 k-points, bands at 4 k-points): 18 s on 4 vCPUs (AMD EPYC).", "Our DFT code, r²SCAN DFPT Γ-point phonons, permittivity and Born charges with their ground state (12 atoms, 96 k-points, further k-points of its own for the field's response): 79 s on 16 vCPUs (AMD EPYC).", "pydefect, finite-size charge corrections, 43 runs: 2 to 5 s each on 4 vCPUs (AMD EPYC), summing to 1.9 min.", "Its runs, timed or not, include those on the perfect crystal, and the semilocal search for the defect's structures."]}}